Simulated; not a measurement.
{"formula": "NaBePO4", "space_group": "P2_1/c", "property": "relaxed structure and ground state", "method": {"name": "LDA", "program": "dft", "in_general": "The crystal is relaxed with density functional theory in a plane-wave PAW code, using LDA, the local density approximation, with spin. DFT starts from a learned potential's guess (PET-MAD or PET-OMat) where that lies near the starting structure, and from the starting structure too where the guess goes far. A few collinear magnetic orders are tried wherever a moment survives, and the relaxation keeps the starting symmetry unless such an order lowers it. All this is at 0 K, for perfectly ordered crystals, without zero-point energy, spin–orbit coupling, a Hubbard U or long-range dispersion forces.", "caveats": ["Its PAW files were made for PBE, and in tests two programs' LDA formation energies typically differed by 0.01 eV per atom, and by 0.02 in oxides."]}, "values": {"volume_Å3_per_atom": 10.26, "density_g_per_cm3": 2.93, "formation_energy_eV_per_atom": -2.772, "band_gap_eV": 5.84, "least_direct_gap_eV": 5.84, "magnetic_order": "none"}, "structure": {"cell": {"a": 8.019, "b": 7.683, "c": 16.122, "beta": 119.77}, "sites": [["Na", "4e", 0.0034, 0.0012, 0.2493], ["Na", "4e", 0.2986, 0.0364, 0.0688], ["Na", "4e", 0.3553, 0.0329, 0.589], ["Be", "4e", 0.0191, 0.1669, 0.4198], ["Be", "4e", 0.3186, 0.1658, 0.2401], ["Be", "4e", 0.3425, 0.6661, 0.4089], ["P", "4e", 0.027, 0.7115, 0.9188], ["P", "4e", 0.3157, 0.7169, 0.7363], ["P", "4e", 0.3409, 0.2139, 0.9084], ["O", "4e", 0.0735, 0.2482, 0.5229], ["O", "4e", 0.1081, 0.5263, 0.9373], ["O", "4e", 0.1181, 0.2313, 0.688], ["O", "4e", 0.125, 0.2239, 0.8744], ["O", "4e", 0.1944, 0.6609, 0.4487], ["O", "4e", 0.2089, 0.6581, 0.1517], ["O", "4e", 0.2441, 0.7357, 0.8083], ["O", "4e", 0.2719, 0.5301, 0.6977], ["O", "4e", 0.388, 0.0297, 0.8899], ["O", "4e", 0.3944, 0.1574, 0.3526], ["O", "4e", 0.4545, 0.2446, 0.516], ["O", "4e", 0.4674, 0.2482, 0.2117]], "relaxed_in": "LDA", "starting_structure": "a measured one from the Crystallography Open Database", "before_relaxation": {"space_group": "P2_1/c", "cell": {"a": 8.178, "b": 7.818, "c": 16.312, "beta": 120.09}, "sites": [["Na", "4e", 0.0022, 0.0046, 0.2499], ["Na", "4e", 0.2945, 0.0305, 0.0682], ["Na", "4e", 0.3573, 0.0288, 0.5881], ["Be", "4e", 0.0199, 0.1693, 0.419], ["Be", "4e", 0.3191, 0.1699, 0.2411], ["Be", "4e", 0.3419, 0.671, 0.409], ["P", "4e", 0.0256, 0.7098, 0.9187], ["P", "4e", 0.3178, 0.7142, 0.7372], ["P", "4e", 0.3395, 0.2113, 0.9084], ["O", "4e", 0.0699, 0.248, 0.5223], ["O", "4e", 0.1021, 0.5276, 0.9358], ["O", "4e", 0.1193, 0.2314, 0.6855], ["O", "4e", 0.1279, 0.223, 0.8762], ["O", "4e", 0.1922, 0.6674, 0.4473], ["O", "4e", 0.2092, 0.6652, 0.1542], ["O", "4e", 0.2505, 0.7322, 0.8094], ["O", "4e", 0.2775, 0.5298, 0.7006], ["O", "4e", 0.3836, 0.0299, 0.8904], ["O", "4e", 0.3921, 0.1645, 0.353], ["O", "4e", 0.4534, 0.2466, 0.5134], ["O", "4e", 0.4707, 0.2499, 0.2137]]}}, "measured": ["The calculation began from the structure of COD 9009570 (Tschermaks Mineralogische und Petrographische Mitteilungen 20 1 1973)."], "notes_on_the_results": {"notes": ["Relaxed NaBePO₄: space group P2_1/c, 84 atoms in the primitive cell, 10.26 Å³ per atom, 2.93 g/cm³", "Neighbours: Na1 has 12 O at 2.45 to 3.10 Å and 3 Be (1 at 2.90, 1 at 2.96 and 1 at 2.97 Å) [distorted NaO₁₂ icosahedron]. Na2 and Na3 have 6 O at 2.25 to 2.59 Å [more O from 3.08 Å]. Be1, Be2 and Be3 have 4 O at 1.60 to 1.62 Å [BeO₄ tetrahedron, angles 106 to 115°]. P1, P2 and P3 have 4 O at 1.53 to 1.54 Å. O1, O2, O4, O8 and O9 have 1 P at 1.53 to 1.54 Å, 1 Be at 1.61 to 1.62 Å and 2 Na (1 at 2.25 to 2.45 and 1 at 2.57 to 2.82 Å). O3, O7, O11 and O12 have 1 P at 1.53 to 1.54 Å, 1 Be at 1.60 to 1.62 Å and 2 Na at 2.36 to 2.66 Å. O5 and O10 have 1 P at 1.53 Å, 1 Be at 1.60 to 1.61 Å and 2 Na (1 at 2.27 to 2.28 and 1 at 2.98 to 3.03 Å). O6 has 1 P at 1.53 Å, 1 Be at 1.61 Å and 1 Na at 2.40 Å. The shortest Na–Be distance is 2.86 Å, Na–P 3.08 Å, Na–Na 3.33 Å and Be–Be 3.76 Å.", "Formation energy: −2.772 eV per atom, from bcc Na (space group Im-3m), hcp Be (space group P6_3/mmc), black P (space group Cmce; measured enthalpies usually start from red P or else from white P, which lies higher) and O₂ molecules.", "Magnetism: no moments survive from a start with parallel spins.", "Band gap (LDA): 5.84 eV, direct, at Γ."]}, "run_times": {"this_calculation": ["The learned potential PET-MAD, first guess at the structure, which DFT may not use (84 atoms): 14 s on 4 vCPUs (Intel Xeon).", "LDA single point, 2 runs (84 atoms): 14 s (12 k-points, spin-polarised) and 19 s (48 k-points) on 16 vCPUs (AMD EPYC).", "LDA relaxation (84 atoms, 12 k-points, 6 steps): 17 s on 16 vCPUs (AMD EPYC).", "LDA single point with band energies, 2 runs (84 atoms, 12 k-points): 12 s (bands at 5 k-points) and 26 s (bands at 26 k-points) on 16 vCPUs (AMD EPYC).", "Together these used 24 vCPU-minutes."]}}